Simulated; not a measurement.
{"conductor": "Ag (fcc)", "space_group": "Fm-3m (225)", "shape": "a free-standing wire along [100]", "atoms_in_the_bare_cut's_repeat": "Ag6", "nominal_diameter_nm_at_r²SCAN's_lattice": 0.57, "series": ["The wires of Ag (fcc) along [100]"], "about": "The ballistic conductance counts the channels that are open along the current, with the atoms at rest. It's the most that this perfect periodic structure could pass, with ideal contacts, and isn't a resistivity: a real line conducts far less once it's longer than a mean free path, and roughness can scatter its surface's states most.", "method": "Plane-wave PAW DFT in VASP, in r²SCAN, PBEsol, RPBE and PBEsol+SOC, at 450 eV, with the datasets Ag, about 11 Å of vacuum and no dipole correction. The structure is r²SCAN's, and in PBEsol and RPBE it's scaled evenly to that method's own bulk volume, without being relaxed again. PBEsol+SOC adds spin–orbit coupling to PBEsol's converged potential, without further self-consistency. The self-consistent run, which gives the work function, has a Gaussian smearing of 0.06 eV, and k-points that span 60 Å or more. In its fixed potential we took the bands and their slopes at 61 k-points in r²SCAN, on a mesh that is 10 times as fine near the Fermi level. Our own script then continued each level linearly across its cell of that mesh, found the chemical potential at 300 K, and averaged the number of open channels over the electrons' energies. The bulk's values are calculated likewise, along the same direction. The nominal diameter and cross-section are those of a cylinder that holds the conductor's atoms at the bulk's mean volume for an atom. The excess energy is at 0 K, over as much of the bulk crystal as its atoms make. 1 fΩ m² is 10⁻¹⁵ Ω m², and one quantum is 77.5 µS.", "structure_found_by": "Of the round cuts of about this diameter through the crystal, we took the one that breaks the fewest bonds for its girth, by a count of bonds and not by DFT. It keeps r²SCAN's bulk lattice along its axis, in the shortest repeat. PBEsol relaxed all its atoms, both as cut and from a shaken start with no symmetry. The shaken one ended no lower, to within 4 meV, so r²SCAN then relaxed the other. Longer repeats and other packings weren't searched, so it needn't be the lowest form, and a real wire might reconstruct or break up. r²SCAN's relaxation has 0.1 eV of smearing, and k-points that span 40 Å or more. With those it also tried a start with parallel moments and one with mixed signs. No moment of 0.1 μB stayed that lowers the cell by 3 meV, so the final runs start with no spin. r²SCAN was also searched again with its final run's settings, from parallel and mixed moments, and the lowest settled state is taken if it's over 3 meV lower, in that method alone and with no further relaxation.", "tests": "Our sums gave free electrons' exact conductance within 1% in one, two and three dimensions, but they can miscount at a node or a small gap, usually upwards, unless the mesh there is very fine. Several metals' bulk conductances are within about 1% of those that a second code, our DFT code, gave by another method, and CoSi's and CuAl2's within 3%. A finer mesh moved most tested bulks' by at most about 1%. In six wires, of Cu, Ru, Mo, NiAl, CoSi and NbAs, a cutoff of 600 eV, 5 Å more vacuum or denser k-points in the self-consistent run moved r²SCAN's conductance by at most 1.3%, its excess energy by 0.2% and its work function by 0.09 eV (2%). Two other settings matter more. ", "lab_check": "The conductance hasn't been checked against measurements. The work functions missed our check, on 24 clean faces of ten elements, in films of 1.5 nm or more, against Derry, Kern and Worth's recommended values (as arXiv:1902.07811 quotes them). On average r²SCAN's were 0.28 eV (5.9%) off, PBEsol's 0.20 eV (4.2%) and RPBE's 0.41 eV (8.7%), mostly too low, where our mark was 5%. Their changes between faces were 38 to 43% off, against a mark of 35%, though about 89% had the right sign.", "doubts": ["Some of these results are doubtful; see the notes after them."], "results": {"r²SCAN": {"ballistic_conductance_along": {"[100]": {"in_quanta_of_2e2_over_h": 2.34, "per_area_of_the_cross_section_per_fOhm_m2": 0.717, "the_bulk's_per_fOhm_m2": 0.856, "over_the_bulk's": 0.838, "quanta_with_the_chemical_potential_shifted_by_eV": {"-0.2": 1.36, "-0.1": 1.09, "+0.1": 2.98, "+0.2": 3.0}, "conductivity_over_the_bulk's_if_all_states_had_one_lifetime": 0.649}}, "density_of_states_at_the_chemical_potential_per_eV_and_atom_of_the_conductor": 0.251, "the_bulk's_density_of_states": 0.258, "work_function_eV": 3.99, "excess_energy_eV_per_atom": 0.885, "excess_energy_per_nominal_surface_J_m2": 1.16}, "PBEsol": {"lengths_scaled_by": 0.9872, "ballistic_conductance_along": {"[100]": {"in_quanta_of_2e2_over_h": 2.28, "per_area_of_the_cross_section_per_fOhm_m2": 0.717, "the_bulk's_per_fOhm_m2": 0.87, "over_the_bulk's": 0.824, "quanta_with_the_chemical_potential_shifted_by_eV": {"-0.2": 1.39, "-0.1": 1.08, "+0.1": 2.97, "+0.2": 3.0}, "conductivity_over_the_bulk's_if_all_states_had_one_lifetime": 0.647}}, "density_of_states_at_the_chemical_potential_per_eV_and_atom_of_the_conductor": 0.252, "the_bulk's_density_of_states": 0.262, "work_function_eV": 4.14, "excess_energy_eV_per_atom": 0.94, "excess_energy_per_nominal_surface_J_m2": 1.27}, "RPBE": {"lengths_scaled_by": 1.0253, "ballistic_conductance_along": {"[100]": {"in_quanta_of_2e2_over_h": 2.25, "per_area_of_the_cross_section_per_fOhm_m2": 0.656, "the_bulk's_per_fOhm_m2": 0.822, "over_the_bulk's": 0.798, "quanta_with_the_chemical_potential_shifted_by_eV": {"-0.2": 1.41, "-0.1": 1.08, "+0.1": 2.97, "+0.2": 3.0}, "conductivity_over_the_bulk's_if_all_states_had_one_lifetime": 0.619}}, "density_of_states_at_the_chemical_potential_per_eV_and_atom_of_the_conductor": 0.27, "the_bulk's_density_of_states": 0.284, "work_function_eV": 3.89, "excess_energy_eV_per_atom": 0.568, "excess_energy_per_nominal_surface_J_m2": 0.71}, "PBEsol+SOC": {"lengths_scaled_by": 0.9872, "ballistic_conductance_along": {"[100]": {"in_quanta_of_2e2_over_h": 2.27, "per_area_of_the_cross_section_per_fOhm_m2": 0.713, "the_bulk's_per_fOhm_m2": 0.87, "over_the_bulk's": 0.82, "quanta_with_the_chemical_potential_shifted_by_eV": {"-0.2": 1.4, "-0.1": 1.08, "+0.1": 2.97, "+0.2": 3.0}, "conductivity_over_the_bulk's_if_all_states_had_one_lifetime": 0.644}}, "density_of_states_at_the_chemical_potential_per_eV_and_atom_of_the_conductor": 0.251, "the_bulk's_density_of_states": 0.263}}, "agreement_on_the_conductance_per_area": {"[100]": {"range_across_methods_as_percent_of_their_mean": 9, "it_is": "below the bulk's in every method"}}, "inside_the_wire": {"about": "In r²SCAN. The shares of the conductance along [100] weigh each state by its projections on the atoms' spheres, which favour d orbitals.", "a_bond_joins_atoms_of_the_ideal_cut_within_A": 3.48, "percent_of_the_bulk's_bonds_lost": 50, "mean_change_in_a_bond's_length_percent": -3.4, "widest_distance_across_between_nuclei_A": 4.1, "percent_of_atoms_that_lost_a_bond": 100, "percent_of_the_conductance_on_those": 100}, "structure_in_r²SCAN": {"repeat_A": [[4.105, 0.0, 0.0]], "currents'_directions": {"[100]": [1.0, 0.0, 0.0]}, "atoms_A": [["Ag", 0.0, 3.094, 5.949], ["Ag", 2.052, 4.706, 7.561], ["Ag", 2.053, 4.509, 4.789], ["Ag", 2.053, 1.935, 7.365], ["Ag", 0.0, 5.865, 6.145], ["Ag", 0.0, 3.291, 8.721]]}, "notes_on_the_results": {"doubts": ["In r²SCAN, PBEsol, RPBE and PBEsol+SOC the conductance changes by over half within 0.1 eV of the chemical potential, so a small error in the levels would move it much.", "In r²SCAN, PBEsol and RPBE the chemical potential is over 0.05 eV from the self-consistent run's Fermi level, so that run's k-points or smearing may be too coarse, and the work function may be as far off."]}, "run_times": ["r²SCAN relaxation of a bulk crystal, in VASP (1 atoms): 16 s on 16 vCPUs (Intel Xeon).", "r²SCAN bands of a bulk crystal, in VASP (1 atoms): 154 s on 16 vCPUs (AMD EPYC).", "PBEsol relaxation of a bulk crystal, in VASP, 2 runs (1 atoms): 5 to 8 s each on 16 vCPUs (Intel Xeon).", "PBEsol bands of a bulk crystal, in VASP (1 atoms): 69 s on 16 vCPUs (AMD EPYC).", "RPBE relaxation of a bulk crystal, in VASP, 2 runs (1 atoms): 6 to 12 s each on 16 vCPUs (Intel Xeon).", "RPBE bands of a bulk crystal, in VASP (1 atoms): 113 s on 16 vCPUs (Intel Xeon).", "PBEsol bands with spin–orbit coupling of a bulk crystal, in VASP (1 atoms): 325 s on 16 vCPUs (Intel Xeon).", "PBEsol relaxation of a wire, in VASP, 2 runs (6 atoms): 37 to 61 s each on 16 vCPUs (AMD EPYC, Intel Xeon).", "r²SCAN relaxation of a wire, in VASP (6 atoms): 166 s on 16 vCPUs (AMD EPYC).", "r²SCAN single point of a wire, in VASP, 4 runs (6 atoms): 107 to 174 s each on 16 vCPUs (AMD EPYC, Intel Xeon).", "r²SCAN bands of a wire, in VASP (6 atoms): 351 s on 16 vCPUs (Intel Xeon).", "r²SCAN single point of a bulk crystal, in VASP (1 atoms): 40 s on 16 vCPUs (AMD EPYC).", "PBEsol bands of a wire, in VASP (6 atoms): 171 s on 16 vCPUs (Intel Xeon).", "PBEsol single point of a bulk crystal, in VASP (1 atoms): 21 s on 16 vCPUs (AMD EPYC).", "RPBE bands of a wire, in VASP (6 atoms): 231 s on 16 vCPUs (AMD EPYC).", "RPBE single point of a bulk crystal, in VASP (1 atoms): 35 s on 16 vCPUs (AMD EPYC).", "PBEsol bands with spin–orbit coupling of a wire, in VASP (6 atoms): 534 s on 16 vCPUs (AMD EPYC)."]}